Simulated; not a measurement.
{"formula": "PuHICl", "space_group": "R3m", "property": "altermagnetism and spin splitting", "method": {"name": "r²SCAN+rVV10", "program": "dft", "known_error": "Its classing of a given order agreed with a second analysis for all 137 antiferromagnets in our tests, so it is as sure as the calculated order and structure."}, "notes": ["These values belong to the calculated collinear order, which may well not be the real one, and another order would have others.", "The values leave out spin–orbit coupling.", "The remaining notes are on the crystal's structure and ground state.", "A partly filled 5f shell has several states in r²SCAN, and a calculation can end in one that is up to 0.1 eV per atom above the lowest, with another gap and another ranking of the magnetic orders.", "The moments on plutonium are the spins alone, without the orbital moment, which opposes the spin and is usually as large or larger. The real moments on plutonium, and their order, may be quite different, or they may vanish. With five 5f electrons plutonium's real moment is about 1 μB at most, and with six it is zero, so a larger spin here doesn't mean a larger real moment.", "r²SCAN puts the filled 5f levels of plutonium too high and the empty ones too low, so the real gap may be much wider than r²SCAN's, as it was by 1.5 to 2 eV in our tests of three dioxides.", "With spin–orbit coupling a gap in r²SCAN+rVV10 is usually too narrow, so it needn't be nearer the real one than the gap without.", "r²SCAN+rVV10 can choose the wrong magnetic order, or give one to a crystal that really has none."], "caution": "The crystal's structure or ground state is in some doubt; see the notes after the results.", "values": {"is_altermagnet": false, "largest_spin_moment_within_a_sphere_μB": 4.33}, "structure": {"cell": {"a": 3.982, "c": 21.243}, "sites": [["Pu", "3a", 0, 0, 0], ["H", "3a", 0, 0, 0.3369], ["I", "3a", 0, 0, 0.77], ["Cl", "3a", 0, 0, 0.5871]], "relaxed_in": "r²SCAN+rVV10", "starting_structure": "a calculated one from the Alexandria database"}, "ground_state": {"method": "r²SCAN+rVV10", "program": "dft", "energy_above_hull_meV_per_atom": 4, "magnetic_order": "antiferromagnetic"}, "notes_on_the_results": {"notes": ["In the calculated order, spins are opposed in 2/3 of the Pu–Pu pairs at 3.98 Å. The real crystal's pattern can be another.", "It isn't an altermagnet, since a translation takes one spin's atoms to the other's, which makes the two spins' bands the same at every k-point. None of the orders that were searched is one.", "The remaining notes are on the crystal's structure and ground state.", "In its magnetic order, a distortion shifts atoms by up to 0.02 Å, which is averaged out in the structure that is given."]}}